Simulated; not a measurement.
{"formula": "Rb2SnSbH", "space_group": "P2_1/m", "property": "lattice thermal conductivity", "of": {"temperature_K": 300}, "method": {"name": "the phonons' Boltzmann equation with three-phonon, four-phonon and isotope scattering, and wave-like tunnelling between branches, on forces from r²SCAN+rVV10", "program": "The DFT code, and phono3py 4.13, with our own scripts for the force constants, the four-phonon rates and the isotopes' scattering", "known_error": "In our test of r²SCAN near 300 K on 7 crystals with such strongly damped phonons, it was typically a factor of 1.4 from the measured value, and mostly too low. None of those was a metal or a magnet, or held hydrogen. Our first tests had four-phonon rates from the quartic constants alone. With this record's method, on r²SCAN's or r²SCAN+rVV10's forces from the DFT code, 68 crystals' conductivities near 300 K lay a median of 12% above their measured values, and missed them by a factor of 1.3 on average. Most of those have no molecular ion."}, "notes": ["The crystal is taken as perfectly ordered, and any mixing of its elements on one kind of site, as in a solid solution, would usually lower the conductivity, and greatly if their masses differ widely.", "The conductivity is a mean over directions, for the perfect lattice as it is at 0 K, whether or not that survives to this temperature.", "The force constants were fitted to the forces in 142 randomly displaced supercells, with Born charges found by perturbation theory with r²SCAN.", "The strongest bonds set the cubic forces' share, which says little of a loosely held atom.", "The carriers' medians are weighted by the heat that each mode carries, and that of the free path needn't be the product of the other two. These medians follow whichever modes still carry the heat, so more scattering can raise them.", "Branches are counted from the lowest at each wavevector.", "The phonons' mesh has 945 wavevectors, and a listed mode's share of the heat is that of all its equivalent wavevectors together. The modes nearest Γ also stand for the longer waves that the mesh misses, so their shares, and those of the lowest frequencies, depend on the mesh. The four-phonon rates are sampled at random, so the lifetime and share of a mode that is scattered mostly that way can be far off.", "Tunnelling between branches is in the conductivity, and is left out of the shares of the heat and of the medians.", "Hydrogen's zero-point motion is large, and its effect on the force constants is left out. In our test, r²SCAN gave LiH 1.5 times its measured conductivity, and NaH 3 times a pressed pellet's.", "An element's sites are numbered in the order in which the structure lists them.", "Wavevectors q are in the reciprocal axes of the conventional cell.", "The values leave out spin–orbit coupling.", "The remaining notes are on the crystal's structure and ground state.", "Without spin–orbit coupling, a narrow gap in r²SCAN+rVV10 of a compound of Sb, Te, Hg or Tl can be too wide as well as too narrow."], "caution": "Some of these results are doubtful; see the notes after them.", "structure": {"cell": {"a": 7.091, "b": 4.464, "c": 11.079, "beta": 101.72}, "sites": [["Rb", "2e", 0.2029, 0.25, 0.4124], ["Rb", "2e", 0.7089, 0.25, 0.934], ["Sn", "2e", 0.6682, 0.25, 0.3122], ["Sb", "2e", 0.1593, 0.25, 0.7937], ["H", "2e", 0.4315, 0.25, 0.2075]], "relaxed_in": "r²SCAN+rVV10", "starting_structure": "a calculated one from the Alexandria database"}, "values": {"conductivity_W_per_m_K": 0.98, "conductivity_by_axis_W_per_m_K": {"a": 0.74, "b": 1.3, "c": 0.85}, "principal_conductivities_W_per_m_K": [0.65, 1.0, 1.3], "isotopically_pure_conductivity_W_per_m_K": 0.98, "conductivity_in_100_nm_grains_W_per_m_K": 0.79, "conductivity_by_axis_within_one_100_nm_grain_W_per_m_K": {"a": 0.6, "b": 1.1, "c": 0.66}, "frequency_below_which_heat_is_carried_in_100_nm_grains_cm-1": {"50%": 32, "90%": 68}, "percent_of_heat_by_the_lowest_three_branches_in_100_nm_grains": 63, "lattice_thermal_diffusivity_mm2_per_s": 0.94, "isochoric_heat_capacity_MJ_per_m3_K": 1.04, "heat_carriers": {"median_free_path_nm": 13, "median_speed_km_per_s": 1.4, "median_lifetime_ps": 8.1, "percent_of_heat_capacity_that_carries_half_the_heat": 1.8}, "frequency_below_which_heat_is_carried_cm-1": {"50%": 28, "90%": 63}, "percent_of_heat_by_frequency_cm-1": {"0 to 10": 8, "10 to 20": 26, "20 to 30": 19, "30 to 40": 18, "40 to 50": 10, "50 to 60": 6, "60 to 70": 5, "70 to 80": 4, "over 80": 3}, "percent_of_heat_by_branch": {"1": 27, "2": 21, "3": 22, "4": 8, "5": 5, "6": 2, "7 to 30": 16}, "modes_that_carry_the_most_heat": [{"branch": 3, "at": "q = (0, 1/15, 0)", "equivalent_wavevectors": 2, "frequency_cm-1": 16, "speed_km_per_s": 3.1, "lifetime_ps": 52, "percent_of_heat": 2.8}, {"branch": 3, "at": "q = (0, 0, 1/7)", "equivalent_wavevectors": 2, "frequency_cm-1": 12, "speed_km_per_s": 2.7, "lifetime_ps": 71, "percent_of_heat": 2.5}, {"branch": 2, "at": "q = (0, 1/15, 1/7)", "equivalent_wavevectors": 4, "frequency_cm-1": 11, "speed_km_per_s": 1.6, "lifetime_ps": 68, "percent_of_heat": 1.7}, {"branch": 3, "at": "q = (1/9, 1/15, −1/7)", "equivalent_wavevectors": 4, "frequency_cm-1": 19, "speed_km_per_s": 2.5, "lifetime_ps": 26, "percent_of_heat": 1.5}, {"branch": 3, "at": "q = (1/9, 0, 0)", "equivalent_wavevectors": 2, "frequency_cm-1": 14, "speed_km_per_s": 2.6, "lifetime_ps": 32, "percent_of_heat": 1.3}, {"branch": 1, "at": "q = (0, 0, 1/7)", "equivalent_wavevectors": 2, "frequency_cm-1": 6, "speed_km_per_s": 1.5, "lifetime_ps": 120, "percent_of_heat": 1.3}, {"branch": 3, "at": "q = (1/9, 1/15, 0)", "equivalent_wavevectors": 4, "frequency_cm-1": 20, "speed_km_per_s": 3.0, "lifetime_ps": 15, "percent_of_heat": 1.3}, {"branch": 1, "at": "q = (0, 1/15, 1/7)", "equivalent_wavevectors": 4, "frequency_cm-1": 7, "speed_km_per_s": 1.4, "lifetime_ps": 69, "percent_of_heat": 1.2}], "heat_capacity_weighted_anharmonic_linewidth_percent_of_frequency": 4.9, "that_linewidth_without_four_phonon_scattering_percent": 2.1, "cubic_forces_at_classical_thermal_displacements_percent_of_harmonic": 25, "four_phonon_percent_of_heat_carrying_phonons_scattering": 18, "tunnelling_percent_of_conductivity": 11}, "ground_state": {"method": "r²SCAN+rVV10", "program": "dft", "energy_above_hull_meV_per_atom": 0, "magnetic_order": "none"}, "notes_on_the_results": {"notes": ["The isotopes' scattering is by Tamura's formula, with each atom's density of modes from our own sum over 33,333 wavevectors, in place of phono3py's widths.", "The four-phonon rates are our own sum of the golden rule. Beside the quartic constants, their amplitude has the cubic ones in second order, which cancel much of the quartic term where stiff bonds swing. Here four-phonon scattering still gives much of the mean linewidth. Small errors in the fitted constants can spoil that cancellation, so the linewidth may be too high, and the conductivity too low.", "Resonances, which the three-phonon rates already count, are subtracted from the four-phonon ones, and a rate that then falls below zero is set to zero.", "The direction of the lowest principal value lies 31° from a.", "The conductivity would be 27% higher without four-phonon scattering, and 1% lower in the relaxation-time approximation.", "Our own correction for the longest sound waves, which phono3py's mesh samples poorly, gives 9% of the conductivity.", "The grains' walls are taken to scatter every phonon. The conductivity in grains includes 0.11 W/(m K) of tunnelling, which was calculated again with the walls' scattering added to the modes' widths. The values by axis within one grain include tunnelling.", "Tunnelling isn't calculated again for the mean values without four-phonon scattering and with one isotope of each element, but is held at 0.11 W/(m K).", "By the fitted force constants, the lowest optical mode at Γ is 29 cm⁻¹, moving the atoms mostly along a, with 43% of its kinetic energy on Sb, 32% on Sn and 24% on Rb (15% on Rb1); and the lowest mode of the waves that double the cell, at q = (1/2, 0, 1/2), is 14 cm⁻¹, moving the atoms mostly along b, with 37% of its kinetic energy on Rb (20% on Rb1 and 17% on Rb2), 32% on Sn and 31% on Sb. Under 40 cm⁻¹ the fit can be off by tens of cm⁻¹, and can hide a weak instability. A mode can be low because its atoms are heavy, so these shares needn't show which atom is held most loosely.", "At 300 K its phonons are strongly damped. Heat then also shifts their frequencies, which is left out, and can change the value by a third or more.", "A separate calculation of its harmonic spectrum, by frozen waves, found no imaginary mode at its own wavevectors."]}, "run_times": {"this_property": ["Drawing of randomly displaced supercells: 1 s on 4 vCPUs (AMD EPYC).", "r²SCAN+rVV10 single point, 146 runs: from 9 s (30 atoms, 2×2×2 k-mesh) to 38 s (50 atoms, 2×2×2 k-mesh) on 16 vCPUs (Intel Xeon), summing to 46 min.", "r²SCAN DFPT permittivity and Born charges with their ground state (10 atoms, 120 k-points, further k-points of its own for the field's response): 2.1 min on 16 vCPUs (Intel Xeon).", "phono3py and our own script, phonon Boltzmann transport with three-phonon scattering and randomly sampled four-phonon processes, after a fit of force constants to given forces (10 atoms, 945 three-phonon q-points): 17 min on 16 vCPUs (AMD EPYC).", "Together these used 17 vCPU-hours."]}}